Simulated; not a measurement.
{"formula": "Y4InCBi", "space_group": "Cmcm", "property": "plasma frequency and Fermi velocity", "method": {"name": "r²SCAN", "program": "The DFT code and BoltzTraP2 26.3.1", "known_error": "In our tests on 28 metals, its plasma frequencies missed the measured ones by 13% in the median and were mostly too high, most of all in the magnets Fe and FeSn, at 1.7 and 2.6 times the measured."}, "notes": ["BoltzTraP2 interpolated the bands from 665 irreducible k-points. The sums over the Fermi surface are at 300 K, without spin–orbit coupling. The plasma frequency is Drude's, unscreened. All electrons are taken to have one mean free path λ, which isn't calculated. Correlations that make electrons heavier are left out."], "caution": "Some of these results are doubtful; see the notes after them.", "structure": {"cell": {"a": 6.814, "b": 16.021, "c": 6.815}, "sites": [["Y", "4c", 0, 0.0888, 0.25], ["Y", "4c", 0, 0.4055, 0.25], ["Y", "8d", 0.25, 0.25, 0], ["In", "4c", 0, 0.8888, 0.25], ["C", "4c", 0, 0.2513, 0.25], ["Bi", "4c", 0, 0.6069, 0.25]], "relaxed_in": "r²SCAN", "starting_structure": "a calculated one from the Alexandria database"}, "values": {"plasma_frequency_eV": 1.13, "rms_fermi_velocity_1e5_m_per_s": 3.48, "resistivity_times_mean_free_path_1e-16_ohm_m2": 143, "lowest_plasma_frequency_eV": 0.97, "highest_plasma_frequency_eV": 1.38, "resistivity_times_mean_free_path_along_best_axis_1e-16_ohm_m2": 111, "resistivity_times_mean_free_path_along_worst_axis_1e-16_ohm_m2": 170}, "ground_state": {"method": "r²SCAN", "program": "dft", "energy_above_hull_meV_per_atom": 59, "magnetic_order": "none"}, "notes_on_the_results": {"notes": ["The plasma frequency is 1.38 eV along b, 0.99 along c and 0.97 along a, with a root mean square of 1.13. On their own k-mesh, these sums have 0.11 states per eV and atom at the Fermi level.", "The resistivity times λ is 111 × 10⁻¹⁶ Ω m² along b, 164 along c and 170 along a, with a harmonic mean of 143.", "In this method it has few carriers, whose number rests on a slight overlap of the bands, so these figures are only rough."]}, "run_times": {"this_property": ["r²SCAN single point with band energies, 7 runs (14 atoms, 120 k-points): from 8 s (bands at 42 k-points) to 32 s (bands at 665 k-points) on 16 vCPUs, summing to 2.6 min.", "BoltzTraP2, band interpolation and Boltzmann transport, 4 runs (14 atoms, 6 bands): from 2 s (42 irreducible k-points) to 4 s (665 irreducible k-points) on 4 vCPUs (Intel Xeon), summing to 11 s.", "Together these used 42 vCPU-minutes."]}}